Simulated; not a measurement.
{"formula": "Ag2HfF6", "space_group": "P2_1/c", "property": "refractive index and optical absorption", "method": {"name": "r²SCAN by independent particles, moved to HSE06's gap, without excitons, local fields, phonons or spin–orbit coupling", "program": "dft", "known_error": "In our tests on 54 crystals with direct gaps over 1.2 eV, it missed the refractive index measured below the gap by 3% on average, while Abbe numbers were about a quarter too high, and absorption near the edge was often only half the measured."}, "notes": ["The onsets rest on HSE06's gap, which is too narrow in such halides, and leave out excitons, which lower a real edge and so take back part of that error. In our tests on five, that gap lay from 1.5 eV under the measured edge of absorption to 0.3 above it.", "The remaining notes are on the crystal's structure and ground state.", "r²SCAN puts Cu's and Ag's filled d levels too high, so such a compound's gap is typically 1 to 2 eV too narrow, and can close."], "caution": "Some of these results are doubtful; see the notes after them.", "structure": {"cell": {"a": 5.906, "b": 6.04, "c": 9.675, "beta": 118.43}, "sites": [["Ag", "4e", 0.322, 0.0718, 0.7688], ["Hf", "2a", 0, 0, 0], ["F", "4e", 0.0385, 0.1036, 0.2067], ["F", "4e", 0.2427, 0.7478, 0.1069], ["F", "4e", 0.3122, 0.1788, 0.04]], "relaxed_in": "r²SCAN", "starting_structure": "a calculated one from the Open Quantum Materials Database"}, "values": {"refractive_index_at_long_wavelengths": 1.53, "electronic_permittivity": 2.35, "refractive_index_at_589_nm": 1.55, "refractive_index_at_589_nm_by_polarisation": {"along b": 1.54, "along c": 1.54, "perpendicular to the bc plane": 1.55}, "birefringence_at_long_wavelengths": 0.013, "birefringence_at_589_nm": 0.014, "abbe_number": 63, "onset_of_direct_absorption_at_1_per_μm_eV": 5.22, "onset_above_band_gap_eV": 0.81, "onset_of_direct_absorption_at_10_per_μm_eV": 7.44, "direct_absorption_at_589_nm_per_μm": 0, "efficiency_of_an_ideal_solar_cell_0.5_μm_thick_by_direct_absorption_percent": 0.0}, "ground_state": {"method": "r²SCAN", "program": "dft", "energy_above_hull_meV_per_atom": 74, "magnetic_order": "none"}, "notes_on_the_results": {"notes": ["Every transition is moved up by 1.54 eV, which makes the least direct gap 4.45 eV, as in HSE06. The band gap in HSE06 is 4.41 eV, and without phonons nothing is absorbed between the two.", "The transition across r²SCAN's least direct gap, at Γ, is forbidden or nearly so: its Kane energy 2|p|²/m is under 0.01 eV. The first transition at that point whose mean Kane energy is 1 eV or more lies 3.01 eV higher.", "Direct absorption that is under 1 per μm, but can still matter in a thick piece, begins at the least direct gap of 4.45 eV.", "Some polarisation reaches 1 per μm at 5.14 eV, and at 5.30 eV all of them do, a spread of 0.16 eV. The first polarisation lies nearly perpendicular to the bc plane and the last nearly perpendicular to the ab plane, 73° apart.", "Up to 11 eV, the mean ε₂, smoothed by 0.1 eV, has peaks of 0.90 at 8.2 eV and 4.0 at 10.8 eV.", "Spin–orbit coupling, which is left out, narrows the least direct gap by 0.09 eV, and may move the onsets by as much.", "The remaining notes are on the crystal's structure and ground state.", "The crystal's relaxation moved far from the starting structure.", "The crystal lies 74 meV per atom above another structure of this formula, one built by analogy with a form of K₂HfF₆, in space group C2/c."]}, "run_times": {"this_property": ["HSE06 single point with band energies (18 atoms, 36 k-points, bands at 7 k-points): 33 s on 16 vCPUs (Intel Xeon).", "r²SCAN single point with independent-particle optics (18 atoms, 60 k-points, 178 bands, k·p interpolation between the k-points): 83 s on 4 vCPUs (Intel Xeon).", "r²SCAN single point with independent-particle optics (18 atoms, 60 k-points, 1 k-point for the optics, 41 empty bands): 33 s on 4 vCPUs (Intel Xeon).", "Together these used 17 vCPU-minutes."]}}